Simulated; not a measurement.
{"formula": "TlMnCl3", "space_group": "Pm-3m", "property": "magnetic order and moments", "units": {"net spin moment": "μB per formula unit", "spin moment of Mn": "μB"}, "notes": ["An atom's calculated moment is the spin within a sphere whose radius is about 0.4 of its shortest bond. That isn't what is measured: in an ionic crystal it leaves out part of the ion's spin, a tenth in one test. So no difference from a measured moment is worked out.", "A ground state's magnetic order is among collinear orders.", "A ground state's net spin moment is of the spins alone.", "A ground state's spin moment of Mn is of the spin within an atomic sphere.", "A hybrid's magnetic order is among a few collinear orders from r²SCAN's search.", "The starting structure is a calculated one from the Materials Project, with 5 atoms in the primitive cell.", "The ground states with a U are in r²SCAN+U+rVV10 (U = 1.7 eV on Mn) and PBE+U (U = 3.9 eV on Mn).", "Each ground state has the lowest of a few collinear magnetic orders, which needn't be the real crystal's.", "A method without structure_from relaxed the crystal itself. Its time sums all of its runs on this crystal, with any search of magnetic orders. A method with structure_from starts from that ground state, whose runs its time leaves out, and so does one with relaxed_again_from, which then relaxes the crystal by its own method. Runs on elements and free atoms, which many crystals share, are mostly left out too. Machines differ, so like runs' times can differ severalfold. K-points are counted before symmetry."], "caution": "Some of these results are doubtful; see the notes after them.", "calculated": {"the local density approximation": [{"method": "LDA", "program": "our DFT code", "qualified_as": {"net spin moment": "in its own antiferromagnetic order"}, "values": {"magnetic order": "antiferromagnetic", "net spin moment": 0.0, "spin moment of Mn": 4.0}, "vCPU_hours": 0.076, "longest_run": "Our DFT code, LDA relaxation (5 atoms, 686 k-points, spin-polarised, 2 steps): 7 s on 4 vCPUs (AMD EPYC)"}], "GGAs": [{"method": "AM05", "program": "VASP 6.6.1", "qualified_as": {"net spin moment": "in its own antiferromagnetic order"}, "values": {"magnetic order": "antiferromagnetic", "net spin moment": 0.0, "spin moment of Mn": 4.19}}, {"method": "BLYP", "program": "our DFT code", "qualified_as": {"net spin moment": "in its own antiferromagnetic order"}, "values": {"magnetic order": "antiferromagnetic", "net spin moment": 0.0, "spin moment of Mn": 4.3}, "vCPU_hours": 0.068, "longest_run": "Our DFT code, BLYP single point with band energies (10 atoms, 5×5×5 k-mesh, bands at 21 k-points, spin-polarised): 8 s on 4 vCPUs (AMD EPYC)"}, {"method": "PBE", "program": "our DFT code", "qualified_as": {"net spin moment": "in its own antiferromagnetic order"}, "values": {"magnetic order": "antiferromagnetic", "net spin moment": 0.0, "spin moment of Mn": 4.26}, "vCPU_hours": 0.079, "longest_run": "Our DFT code, PBE relaxation (10 atoms, 4×4×4 k-mesh, spin-polarised, 5 steps): 7 s on 4 vCPUs (AMD EPYC)"}, {"method": "PBEsol", "program": "our DFT code", "qualified_as": {"net spin moment": "in its own antiferromagnetic order"}, "values": {"magnetic order": "antiferromagnetic", "net spin moment": 0.0, "spin moment of Mn": 4.14}, "vCPU_hours": 0.081, "longest_run": "Our DFT code, PBEsol relaxation (5 atoms, 5×5×5 k-mesh, spin-polarised, 5 steps): 6 s on 4 vCPUs (AMD EPYC)"}, {"method": "revPBE", "program": "our DFT code", "qualified_as": {"net spin moment": "in its own antiferromagnetic order"}, "values": {"magnetic order": "antiferromagnetic", "net spin moment": 0.0, "spin moment of Mn": 4.35}, "vCPU_hours": 0.071, "longest_run": "Our DFT code, revPBE relaxation (10 atoms, 4×4×4 k-mesh, spin-polarised, 5 steps): 7 s on 4 vCPUs (AMD EPYC)"}, {"method": "RPBE", "program": "our DFT code", "qualified_as": {"net spin moment": "in its own antiferromagnetic order"}, "values": {"magnetic order": "antiferromagnetic", "net spin moment": 0.0, "spin moment of Mn": 4.37}, "vCPU_hours": 0.071, "longest_run": "Our DFT code, RPBE single point with band energies (10 atoms, 5×5×5 k-mesh, bands at 21 k-points, spin-polarised): 8 s on 4 vCPUs (AMD EPYC)"}], "GGAs with dispersion forces": [{"method": "BEEF-vdW", "program": "VASP 6.6.1", "qualified_as": {"net spin moment": "in its own antiferromagnetic order"}, "values": {"magnetic order": "antiferromagnetic", "net spin moment": 0.0, "spin moment of Mn": 4.37}}, {"method": "optB86b-vdW", "program": "VASP 6.6.1", "qualified_as": {"net spin moment": "in its own antiferromagnetic order"}, "values": {"magnetic order": "antiferromagnetic", "net spin moment": 0.0, "spin moment of Mn": 4.21}}, {"method": "optB88-vdW", "program": "VASP 6.6.1", "qualified_as": {"net spin moment": "in its own antiferromagnetic order"}, "values": {"magnetic order": "antiferromagnetic", "net spin moment": 0.0, "spin moment of Mn": 4.22}}, {"method": "PBE+D3", "program": "our DFT code", "qualified_as": {"net spin moment": "in its own antiferromagnetic order"}, "caution": "Some of these results are doubtful; see the notes after them.", "values": {"magnetic order": "antiferromagnetic", "net spin moment": 0.0, "spin moment of Mn": 4.26}, "vCPU_hours": 0.081, "longest_run": "Our DFT code, PBE+D3 single point with band energies (10 atoms, 6×6×6 k-mesh, bands at 20 k-points, spin-polarised): 8 s on 4 vCPUs (AMD EPYC)"}, {"method": "rev-vdW-DF2", "program": "VASP 6.6.1", "qualified_as": {"net spin moment": "in its own antiferromagnetic order"}, "values": {"magnetic order": "antiferromagnetic", "net spin moment": 0.0, "spin moment of Mn": 4.2}}, {"method": "rVV10", "program": "VASP 6.6.1", "qualified_as": {"net spin moment": "in its own antiferromagnetic order"}, "values": {"magnetic order": "antiferromagnetic", "net spin moment": 0.0, "spin moment of Mn": 4.2}}, {"method": "vdW-DF-cx", "program": "VASP 6.6.1", "qualified_as": {"net spin moment": "in its own antiferromagnetic order"}, "values": {"magnetic order": "antiferromagnetic", "net spin moment": 0.0, "spin moment of Mn": 4.2}}, {"method": "vdW-DF2", "program": "VASP 6.6.1", "qualified_as": {"net spin moment": "in its own antiferromagnetic order"}, "values": {"magnetic order": "antiferromagnetic", "net spin moment": 0.0, "spin moment of Mn": 4.3}}, {"method": "vdW-DF3-opt2", "program": "VASP 6.6.1", "qualified_as": {"net spin moment": "in its own antiferromagnetic order"}, "values": {"magnetic order": "antiferromagnetic", "net spin moment": 0.0, "spin moment of Mn": 4.19}}], "meta-GGAs": [{"method": "LAK", "program": "VASP 6.6.1", "qualified_as": {"net spin moment": "in its own antiferromagnetic order"}, "values": {"magnetic order": "antiferromagnetic", "net spin moment": 0.0, "spin moment of Mn": 4.43}}, {"method": "MS2", "program": "VASP 6.6.1", "qualified_as": {"net spin moment": "in its own antiferromagnetic order"}, "values": {"magnetic order": "antiferromagnetic", "net spin moment": 0.0, "spin moment of Mn": 4.34}}, {"method": "revTPSS", "program": "VASP 6.6.1", "qualified_as": {"net spin moment": "in its own antiferromagnetic order"}, "values": {"magnetic order": "antiferromagnetic", "net spin moment": 0.0, "spin moment of Mn": 4.28}}, {"method": "r²SCAN", "program": "our DFT code", "qualified_as": {"net spin moment": "in its own antiferromagnetic order"}, "values": {"magnetic order": "antiferromagnetic", "net spin moment": 0.0, "spin moment of Mn": 4.37}, "vCPU_hours": 0.093, "longest_run": "Our DFT code, r²SCAN single point with band energies (10 atoms, 6×6×6 k-mesh, bands at 20 k-points, spin-polarised): 9 s on 4 vCPUs (AMD EPYC)"}, {"method": "r²SCAN", "program": "VASP 6.6.1", "qualified_as": {"net spin moment": "in its own antiferromagnetic order"}, "values": {"magnetic order": "antiferromagnetic", "net spin moment": 0.0, "spin moment of Mn": 4.38}}, {"method": "r²SCAN+D3", "program": "our DFT code", "qualified_as": {"net spin moment": "in its own antiferromagnetic order"}, "caution": "Some of these results are doubtful; see the notes after them.", "values": {"magnetic order": "antiferromagnetic", "net spin moment": 0.0, "spin moment of Mn": 4.38}, "vCPU_hours": 0.099, "longest_run": "Our DFT code, r²SCAN+D3 single point with band energies (10 atoms, 6×6×6 k-mesh, bands at 20 k-points, spin-polarised): 10 s on 4 vCPUs (AMD EPYC)"}, {"method": "r²SCAN+D4", "program": "our DFT code", "qualified_as": {"net spin moment": "in its own antiferromagnetic order"}, "values": {"magnetic order": "antiferromagnetic", "net spin moment": 0.0, "spin moment of Mn": 4.36}, "vCPU_hours": 0.1, "longest_run": "Our DFT code, r²SCAN+D4 single point with band energies (10 atoms, 6×6×6 k-mesh, bands at 20 k-points, spin-polarised): 9 s on 4 vCPUs (AMD EPYC)"}, {"method": "r²SCAN+rVV10", "program": "our DFT code", "qualified_as": {"net spin moment": "in its own antiferromagnetic order"}, "values": {"magnetic order": "antiferromagnetic", "net spin moment": 0.0, "spin moment of Mn": 4.34}, "vCPU_hours": 0.17, "longest_run": "Our DFT code, r²SCAN+rVV10 single point with band energies (10 atoms, 6×6×6 k-mesh, bands at 3 k-points, spin-polarised): 8 s on 4 vCPUs (AMD EPYC)"}, {"method": "SCAN", "program": "VASP 6.6.1", "qualified_as": {"net spin moment": "in its own antiferromagnetic order"}, "values": {"magnetic order": "antiferromagnetic", "net spin moment": 0.0, "spin moment of Mn": 4.36}}], "functionals with a Hubbard U": [{"method": "PBE+U", "program": "our DFT code", "qualified_as": {"net spin moment": "in its own antiferromagnetic order"}, "values": {"magnetic order": "antiferromagnetic", "net spin moment": 0.0, "spin moment of Mn": 4.47}, "vCPU_hours": 0.068, "longest_run": "Our DFT code, PBE+U relaxation (10 atoms, 5×5×5 k-mesh, spin-polarised, 4 steps): 8 s on 4 vCPUs (AMD EPYC)"}, {"method": "r²SCAN+U+rVV10", "program": "our DFT code", "qualified_as": {"net spin moment": "in its own antiferromagnetic order"}, "values": {"magnetic order": "antiferromagnetic", "net spin moment": 0.0, "spin moment of Mn": 4.42}, "vCPU_hours": 0.17, "longest_run": "Our DFT code, r²SCAN+U+rVV10 relaxation (10 atoms, 6×6×6 k-mesh, spin-polarised, 4 steps): 15 s on 16 vCPUs (Intel Xeon)"}], "hybrid functionals": [{"method": "B3LYP", "program": "our DFT code", "qualified_as": {"net spin moment": "in its own antiferromagnetic order"}, "values": {"magnetic order": "antiferromagnetic", "net spin moment": 0.0, "spin moment of Mn": 4.47}, "vCPU_hours": 0.64, "longest_run": "Our DFT code, B3LYP relaxation (5 atoms, 32 k-points, spin-polarised, 5 steps): 26 s on 16 vCPUs (AMD EPYC)"}, {"method": "HSE06", "program": "our DFT code", "qualified_as": {"net spin moment": "in its own antiferromagnetic order"}, "values": {"magnetic order": "antiferromagnetic", "net spin moment": 0.0, "spin moment of Mn": 4.47}, "vCPU_hours": 0.79, "longest_run": "Our DFT code, HSE06 single point (10 atoms, 16 k-points, spin-polarised): 43 s on 16 vCPUs (AMD EPYC)"}, {"method": "HSEsol", "program": "our DFT code", "qualified_as": {"net spin moment": "in its own antiferromagnetic order"}, "values": {"magnetic order": "antiferromagnetic", "net spin moment": 0.0, "spin moment of Mn": 4.41}, "vCPU_hours": 1.4, "longest_run": "Our DFT code, HSEsol relaxation (10 atoms, 16 k-points, spin-polarised, 4 steps): 2.2 min on 16 vCPUs (Intel Xeon)"}, {"method": "PBE0", "program": "our DFT code", "qualified_as": {"net spin moment": "in its own antiferromagnetic order"}, "values": {"magnetic order": "antiferromagnetic", "net spin moment": 0.0, "spin moment of Mn": 4.47}, "vCPU_hours": 0.83, "longest_run": "Our DFT code, PBE0 single point (10 atoms, 16 k-points, spin-polarised): 59 s on 16 vCPUs (AMD EPYC)"}, {"method": "r²SCAN0", "program": "our DFT code", "qualified_as": {"net spin moment": "in its own antiferromagnetic order"}, "values": {"magnetic order": "antiferromagnetic", "net spin moment": 0.0, "spin moment of Mn": 4.5}, "vCPU_hours": 0.74, "longest_run": "Our DFT code, r²SCAN0 relaxation (10 atoms, 16 k-points, spin-polarised, 4 steps): 30 s on 16 vCPUs (AMD EPYC)"}, {"method": "r²SCANh", "program": "our DFT code", "qualified_as": {"net spin moment": "in its own antiferromagnetic order"}, "values": {"magnetic order": "antiferromagnetic", "net spin moment": 0.0, "spin moment of Mn": 4.44}, "vCPU_hours": 0.78, "longest_run": "Our DFT code, r²SCANh relaxation (10 atoms, 16 k-points, spin-polarised, 4 steps): 39 s on 16 vCPUs (Intel Xeon)"}]}, "without_a_value": [{"methods": ["OFR2 in VASP"], "why": "Our set-up doesn't run it."}], "notes_on_the_results": {"notes_on_several_methods": [{"methods": ["PBE+D3", "revPBE+D3", "r²SCAN+D3", "HSE06+D3"], "note": "D3's coefficients change steeply with this crystal's size, which may have given it a false cell, energy, modulus or magnetic order."}]}}